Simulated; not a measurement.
{"formula": "DyCo2In", "space_group": "Pmma", "property": "plasma frequency and Fermi velocity", "method": {"name": "r²SCAN", "program": "Our DFT code and BoltzTraP2 26.3.1", "known_error": "In our tests on 28 metals, its plasma frequencies missed the measured ones by 13% in the median and were mostly too high, most of all in the magnets Fe and FeSn, at 1.7 and 2.6 times the measured."}, "notes": ["BoltzTraP2 interpolated the bands from 880 irreducible k-points. The sums over the Fermi surface are at 300 K, without spin–orbit coupling. The plasma frequency is Drude's, unscreened. All electrons are taken to have one mean free path λ, which isn't calculated. Correlations that make electrons heavier are left out.", "These are the figures of the magnetic order that is given, and can change much with that order.", "The remaining notes are on the crystal's structure and ground state.", "Dy is calculated as trivalent, with its 4f electrons held in the core, so their moment and levels are left out. Its PAW file is pslibrary's, regenerated with an added f projector that was set by agreement with VASP.", "r²SCAN puts the magnetic metals Cr, Fe and Co too low in energy beside many of their compounds, so one that has been made can seem unstable, most of all where that element is among its competing phases.", "r²SCAN can give a metal moments that are too large, or that the real one lacks, and can choose the wrong order."], "caution": "The crystal's structure or ground state is in some doubt; see the notes after the results.", "structure": {"cell": {"a": 4.97, "b": 3.989, "c": 7.26}, "sites": [["Dy", "2e", 0.25, 0, 0.2893], ["Co", "2b", 0, 0.5, 0], ["Co", "2e", 0.25, 0, 0.917], ["In", "2f", 0.25, 0.5, 0.6476]], "relaxed_in": "r²SCAN", "starting_structure": "a calculated one from the Materials Project"}, "values": {"plasma_frequency_eV": 2.66, "rms_fermi_velocity_1e5_m_per_s": 3.01, "resistivity_times_mean_free_path_1e-16_ohm_m2": 22.5, "lowest_plasma_frequency_eV": 1.36, "highest_plasma_frequency_eV": 3.5, "resistivity_times_mean_free_path_along_best_axis_1e-16_ohm_m2": 14.6, "resistivity_times_mean_free_path_along_worst_axis_1e-16_ohm_m2": 78.6}, "ground_state": {"method": "r²SCAN", "program": "our DFT code", "energy_above_hull_meV_per_atom": 9, "magnetic_order_without_4f_moments": "antiferromagnetic", "kind_of_order_is_decided_in_this_method": false}, "notes_on_the_results": {"notes": ["The plasma frequency is 3.50 eV along b, 2.68 along a and 1.36 along c, with a root mean square of 2.66. On their own k-mesh, these sums have 0.54 states per eV and atom at the Fermi level.", "The resistivity times λ is 14.6 × 10⁻¹⁶ Ω m² along b, 19.3 along a and 78.6 along c, with a harmonic mean of 22.5.", "The remaining notes are on the crystal's structure and ground state.", "The magnetic order is undecided, since the lowest states are too close to rank with confidence."]}, "run_times": {"this_property": ["Our DFT code, r²SCAN single point with band energies, 9 runs (16 atoms, 330 k-points, spin-polarised): from 39 s (bands at 60 k-points) to 2.1 min (bands at 320 k-points) on 16 vCPUs (AMD EPYC), summing to 12 min.", "BoltzTraP2, band interpolation and Boltzmann transport, 4 runs (16 atoms, 20 bands): from 4 s (60 irreducible k-points) to 12 s (880 irreducible k-points) on 4 vCPUs (Intel Xeon), summing to 29 s.", "Together these used 3.1 vCPU-hours."]}}